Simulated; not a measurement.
{"formula": "AgMgF3", "space_group": "Pm-3m", "property": "band gap", "method": {"name": "HSE06, without phonons or spin–orbit coupling, but for the values that name the coupling", "program": "dft"}, "notes": ["The change that spin–orbit coupling makes to the gap is from HSE06 made self-consistent with it."], "values": {"band_gap_eV": 4.24, "gap_type": "indirect", "valence_top_at": "M", "conduction_bottom_at": "Γ", "least_direct_gap_eV": 4.93, "least_direct_gap_at": "Γ", "band_gap_with_spin_orbit_eV": 4.06, "least_direct_gap_with_spin_orbit_eV": 4.69}, "structure": {"cell": {"a": 3.911}, "sites": [["Ag", "1a", 0, 0, 0], ["Mg", "1b", 0.5, 0.5, 0.5], ["F", "3c", 0, 0.5, 0.5]], "relaxed_in": "r²SCAN", "starting_structure": "a calculated one from the Alexandria database"}, "ground_state": {"method": "r²SCAN", "program": "dft", "energy_above_hull_meV_per_atom": 15, "band_gap_eV": 2.7, "magnetic_order": "none"}, "notes_on_the_results": {"notes": ["The remaining notes are on the crystal's structure and ground state.", "The crystal lies 15 meV per atom above another structure of this formula, one from the Materials Project in space group R-3c."], "on_the_method": {"known_error": "In our tests on ten ionic halides to which it gave 4 to 6 eV, HSE06 was 1.1 to 2.6 eV narrower than the measured band gap."}}, "run_times": {"this_property": ["HSE06 single point (5 atoms, 128 k-points): 6 s on 16 vCPUs (AMD EPYC).", "r²SCAN+SOC single point with band energies (5 atoms, 5×5×5 k-mesh, with a search for the band edges over many further k-points): 6 s on 4 vCPUs (AMD EPYC).", "HSE06+SOC single point (5 atoms, 128 k-points): 16 s on 16 vCPUs (AMD EPYC).", "Together these used 6.3 vCPU-minutes."]}}